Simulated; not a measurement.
{"reaction": "Ir(EtCp)(chd) → Ir(EtCp) + chd", "what": "Loss of chd from (1,3-cyclohexadiene)(ethylcyclopentadienyl)iridium as a neutral molecule, in the gas", "ligands": {"EtCp": "ethylcyclopentadienyl", "chd": "1,3-cyclohexadiene"}, "about": "Each species is calculated as one uncharged molecule in vacuum, in its lowest form found, whatever its form in a real solid, liquid or vapour. Molecules are chosen to fill series, and some have never been made.", "series": ["Loss of chd from Ir(chd)Z as a neutral molecule, in the gas"], "method": {"program": "The DFT code, in Gaussian basis sets, with all electrons and scalar relativity (X2C).", "structures": "Shapes, conformers and spins were searched with the learned potential OrbMol-v2. The lowest few of each spin were then relaxed in PBE0-D3(BJ), which also gave the harmonic vibrations. That used x2c-TZVPPall on C and H, and the energies' basis on other atoms.", "energies": "Single points on those structures, each with a search for lower electronic states, in x2c-TZVPPall (quadruple zeta from K on) with added diffuse functions, and with no counterpoise correction. Open shells are unrestricted, and so is a singlet where that lowers it. Each species has the spin that is lowest in ωB97M-V, which is the main method. ωB97M(2) is a double hybrid. Its second-order term can fail badly for a partly filled d shell, above all in the first row.", "CCSD(T)": "On restricted Hartree–Fock orbitals, in x2c-TZVPPall, plus MP2's change on going to x2c-QZVPPall with added diffuse functions. Hf to Hg instead have cc-pwCVTZ-PP and cc-pwCVQZ-PP, with core potentials. The valence is correlated, with any shells just under it, and the rest is frozen. It isn't extrapolated to a complete basis.", "thermal_terms": "An ideal gas at 1 bar, of rigid rotors with PBE0-D3(BJ)'s unscaled harmonic vibrations. The entropy of modes under about 100 cm⁻¹ is damped by Grimme's formula. Only one conformer counts, so entropies and free energies of floppy molecules are rough. All the methods share these terms, and the spin–orbit shift.", "charges_and_bond_orders": "Intrinsic charges and spin populations come from the DFT code's own form of intrinsic atomic orbitals, and bond orders are Wiberg–Mayer indices in similar orbitals.", "spin_orbit_coupling": "Its shift is that of self-consistent two-component PBE0, in a triple-zeta basis with spin–orbit core potentials on heavy atoms. A light degenerate radical has its first-order lowering instead, and a free F, Cl or Br atom has its hydride's shift plus that lowering (an atom's from the DFT code's built-in PBE atom)."}, "check_against_measurements": "This reaction counts as unchecked, as the check had too few cases like it. On 25 measured binding enthalpies of neutral ligands (mostly CO on transition metals, and amines and ethers on group 13), ωB97M-V is off by a mean of 13 kJ/mol (12%), and misses the marks that were set beforehand.", "check_of_the_search": "Of 139 random reactions that were searched again, with 2.5 times the effort and other random starts, 0 of 263 species and 2 of 32 saddles came out over 4 kJ/mol lower. The largest fall in a barrier was 41 kJ/mol (13%). The reaction enthalpies moved by a mean of 0.1 kJ/mol (0.04%). That leaves out 1 whose repeat hadn't ended.", "products_less_reactants": {"enthalpy_at_298_K_kJ_per_mol": {"ωB97M-V": 454.4, "PBE0-D3(BJ)": 463.8, "r²SCAN-D4": 450.4, "ωB97M(2)": 497.0, "CCSD(T)": 469.5}, "agreement": "The 5 values agree on its sign. They span 47 kJ/mol, or 10% of ωB97M-V's.", "its_parts_kJ_per_mol": {"ωB97M-V electronic energy": 476.5, "spin–orbit shift": -12.6, "PBE0-D3(BJ) zero-point energy": -13.1, "heating to 298 K": 3.6}, "PBE0-D3(BJ)_entropy_at_298_K_J_per_mol_K": 228, "ωB97M-V_Gibbs_energy_at_1_bar_kJ_per_mol": {"298 K": 386, "500 K": 339, "700 K": 292}, "D3(BJ)_dispersion's_part_of_PBE0's_value_kJ_per_mol": 25.7}, "the_broken_bond_in_PBE0-D3(BJ)": {"ligand": "chd", "binds": "by 4 of its 4 possible donor atoms", "distances_Å": {"Ir–C": [2.104, 2.105, 2.121, 2.123]}, "sum_of_those_bonds'_orders": 1.97, "ligand's_intrinsic_charge_e": -0.41, "ligand's_Bader_charge_e": -0.31, "electronic_energy_to_part_the_unrelaxed_fragments_kJ_per_mol": 708, "their_relaxation_afterwards_kJ_per_mol": {"the rest": -16, "the ligand": -205}}, "ceilings_on_the_rate": {"method": "A rough ceiling, as no path was searched: the equilibrium constant, times the rate at which the two products would rejoin if every collision of hard spheres 5 Å across did so, and at most kT/h. A barrier to rejoining, a change of spin or the need to line up makes the real rate lower, perhaps by powers of ten. It's the forward rate alone, in the high-pressure limit, so a small molecule at a reactor's pressure can be far slower, and a surface far faster. The rates aren't checked against measurements, and an error of 10 kJ/mol changes one 8-fold at 300 °C. The methods share their entropies, whose error can be tenfold too, and isn't in the spread.", "200 °C": {"log10_of_the_rate_per_s": {"ωB97M-V": -28.4, "PBE0-D3(BJ)": -29.5, "r²SCAN-D4": -28.0, "ωB97M(2)": -33.1, "CCSD(T)": -30.1}, "spread_across_methods_in_powers_of_ten": 5.1, "in_ωB97M-V": {"set_by": "the products' parting", "ΔH_kJ_per_mol": 454, "log10_of_the_prefactor_of_exp(−ΔH/RT)_per_s": 21.6}}, "300 °C": {"log10_of_the_rate_per_s": {"ωB97M-V": -19.7, "PBE0-D3(BJ)": -20.5, "r²SCAN-D4": -19.3, "ωB97M(2)": -23.6, "CCSD(T)": -21.1}, "spread_across_methods_in_powers_of_ten": 4.2, "in_ωB97M-V": {"set_by": "the products' parting", "ΔH_kJ_per_mol": 452, "log10_of_the_prefactor_of_exp(−ΔH/RT)_per_s": 21.5}}, "400 °C": {"log10_of_the_rate_per_s": {"ωB97M-V": -13.6, "PBE0-D3(BJ)": -14.3, "r²SCAN-D4": -13.2, "ωB97M(2)": -16.9, "CCSD(T)": -14.7}, "spread_across_methods_in_powers_of_ten": 3.6, "in_ωB97M-V": {"set_by": "the products' parting", "ΔH_kJ_per_mol": 451, "log10_of_the_prefactor_of_exp(−ΔH/RT)_per_s": 21.5}}}, "species": [{"species": "Ir(EtCp)(chd)", "name": "(1,3-cyclohexadiene)(ethylcyclopentadienyl)iridium", "formula": "C13H17Ir", "spin": "singlet", "spins_tried": ["singlet", "triplet"], "starts_relaxed": {"by the learned potential": 62, "by DFT, until clearly higher": 5}, "in_PBE0-D3(BJ)": {"bonds_to_the_centre": [{"ligand": "EtCp", "count": 1, "binds": "by 5 of its 5 possible donor atoms", "distances_Å": {"Ir–C": [2.177, 2.182, 2.202, 2.246, 2.247]}, "sum_of_those_bonds'_orders": 1.39, "ligand's_intrinsic_charge_e": -0.35}, {"ligand": "chd", "count": 1, "binds": "by 4 of its 4 possible donor atoms", "distances_Å": {"Ir–C": [2.104, 2.105, 2.121, 2.123]}, "sum_of_those_bonds'_orders": 1.97, "ligand's_intrinsic_charge_e": -0.41}], "angles_degrees": {"EtCp–Ir–chd": [175]}, "centre's_charge_e": {"intrinsic": 0.76, "Bader": 0.54}, "dipole_moment_D": 1.1, "highest_filled_level_eV": -5.66, "orbital_gap_eV": 5.46, "zero_point_energy_kJ_per_mol": 699.5, "entropy_at_298_K_J_per_mol_K": 473, "strongest_harmonic_infrared_bands_[cm⁻¹,km/mol]": [[837, 26], [3015, 30], [3030, 154], [3088, 36], [3138, 72]], "atoms_Å": "Ir 0.000 0.000 0.000; C -0.084 0.436 2.131; C -1.419 0.202 1.672; C -2.571 1.151 1.741; C -2.181 2.618 1.703; C -1.488 -1.153 1.225; C -0.211 -1.753 1.391; C 0.663 -0.770 1.931; H 0.287 1.346 2.573; H -3.127 0.945 2.663; H -3.256 0.926 0.919; H -3.066 3.254 1.723; H -1.611 2.841 0.800; H -1.564 2.888 2.562; H -2.369 -1.631 0.826; H 0.055 -2.765 1.133; H 1.704 -0.914 2.177; C 1.732 2.075 -1.420; C 0.299 2.526 -1.700; C -0.648 1.366 -1.491; C -0.352 0.085 -2.072; C 0.988 -0.339 -1.827; C 1.740 0.609 -1.048; H 2.379 2.245 -2.288; H 2.163 2.648 -0.596; H 0.016 3.344 -1.033; H 0.197 2.912 -2.721; H -1.701 1.635 -1.475; H -1.080 -0.556 -2.554; H 1.342 -1.321 -2.111; H 2.688 0.244 -0.663"}}, {"species": "Ir(EtCp)", "name": "(ethylcyclopentadienyl)iridium", "formula": "C7H9Ir", "spin": "triplet", "⟨S²⟩_in_ωB97M-V": 2.016, "spins_tried": ["singlet", "triplet", "quintet"], "electronic_energies_of_other_low_spins_over_this_one_kJ_per_mol": {"singlet": {"ωB97M-V": 37.4, "PBE0-D3(BJ)": 30.9, "r²SCAN-D4": 31.2, "ωB97M(2)": 22.2}}, "starts_relaxed": {"by the learned potential": 102, "by DFT, until clearly higher": 7}, "in_PBE0-D3(BJ)": {"bonds_to_the_centre": [{"ligand": "EtCp", "count": 1, "binds": "by 5 of its 5 possible donor atoms", "distances_Å": {"Ir–C": [2.066, 2.131, 2.21, 2.295, 2.316]}, "sum_of_those_bonds'_orders": 2.13, "ligand's_intrinsic_charge_e": -0.29}], "centre's_charge_e": {"intrinsic": 0.28, "Bader": 0.1}, "centre's_intrinsic_spin_population": 1.53, "dipole_moment_D": 1.04, "highest_filled_level_eV": -4.84, "orbital_gap_eV": 2.49, "zero_point_energy_kJ_per_mol": 364.3, "entropy_at_298_K_J_per_mol_K": 399, "strongest_harmonic_infrared_bands_[cm⁻¹,km/mol]": [[571, 34], [792, 30], [1334, 32], [3022, 24], [3129, 47]], "atoms_Å": "Ir 0.000 0.000 0.000; C 0.427 1.329 1.713; C -0.677 1.745 0.876; C -0.845 3.059 0.192; C 0.438 3.637 -0.379; C -1.717 0.734 1.026; C -1.238 -0.263 1.915; C 0.079 0.097 2.313; H 1.350 1.868 1.857; H -1.587 2.942 -0.601; H -1.277 3.761 0.916; H 0.880 2.944 -1.097; H 0.245 4.585 -0.883; H 1.176 3.824 0.404; H -2.702 0.783 0.588; H -1.760 -1.163 2.198; H 0.727 -0.499 2.937"}}, {"species": "chd", "name": "1,3-cyclohexadiene", "formula": "C6H8", "smiles": "C1=CCCC=C1", "spin": "singlet"}], "run_times": ["search over shapes, conformers and spins, with the learned potential OrbMol-v2, 3 runs (14 to 31 atoms): 26 to 451 s each on 4 vCPUs (AMD EPYC).", "PBE0-D3(BJ) relaxations and vibrations, in the DFT code (31 atoms): 825 s on 16 vCPUs (AMD EPYC).", "single points in four functionals, with PBE0's charges and bond orders, in the DFT code (31 atoms): 257 s on 16 vCPUs (AMD EPYC).", "PBE0-D3(BJ) relaxations and vibrations, in the DFT code (17 atoms): 1,779 s on 8 vCPUs (AMD EPYC).", "single points in four functionals, with PBE0's charges and bond orders, in the DFT code, 2 runs (17 atoms): 354 to 962 s each on 8 vCPUs (AMD EPYC).", "PBE0-D3(BJ) relaxations and vibrations, in the DFT code (14 atoms): 26 s on 4 vCPUs (AMD EPYC).", "single points in four functionals, with PBE0's charges and bond orders, in the DFT code (14 atoms): 58 s on 4 vCPUs (AMD EPYC).", "PBE0 single points without and with spin–orbit coupling, in the DFT code (31 atoms): 25 s on 16 vCPUs (AMD EPYC).", "CCSD(T) in a triple-zeta basis, and MP2 in a quadruple-zeta one, in the DFT code (31 atoms): 117 s on one H200.", "PBE0 single points without and with spin–orbit coupling, in the DFT code (17 atoms): 76 s on 8 vCPUs (AMD EPYC).", "CCSD(T) in a triple-zeta basis, and MP2 in a quadruple-zeta one, in the DFT code, in which at least one calculation stopped for want of memory (17 atoms): 506 s on 32 vCPUs (AMD EPYC).", "CCSD(T) in a triple-zeta basis, and MP2 in a quadruple-zeta one, in the DFT code (17 atoms): 2,421 s on 60 vCPUs (Intel Xeon).", "PBE0 single points without and with spin–orbit coupling, in the DFT code (14 atoms): 6 s on 4 vCPUs (AMD EPYC).", "CCSD(T) in a triple-zeta basis, and MP2 in a quadruple-zeta one, in the DFT code (14 atoms): 39 s on 16 vCPUs (AMD EPYC).", "PBE0-D3(BJ) single points of the two unrelaxed fragments, in the DFT code (17 atoms): 26 s on 8 vCPUs (AMD EPYC)."]}